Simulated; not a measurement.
{"formula": "Rb3Au3Sb2", "space_group": "R-3m", "property": "Mössbauer parameters", "of": {"nucleus": "121Sb"}, "method": {"name": "r²SCAN+rVV10", "program": "dft", "known_error": "In our tests its isomer shifts missed 16 measured ones by 0.5 mm/s on average, and its quadrupole couplings missed 83 measured ones of various elements, three of them Sb's, by 10% in the median."}, "notes": ["The parameters are for atoms at rest. Velocities are for the γ ray of 37.13 keV. The coupling is eQVzz, for the ground level's tabulated quadrupole moment Q of −543 mb (Stone, IAEA, INDC(NDS)-0833, 2021).", "The isomer shift is against InSb, from the density at the nucleus by a straight line that is fitted to the measured shifts of 16 sites. In our tests that line put InSb itself at +0.47 mm/s, and not at zero. How well it ranks similar crystals hasn't been tested.", "Spin–orbit coupling is left out, which can move the gradients at and beside Au and Sb. In our tests it moved some heavy elements' by next to nothing, and Bi's in Bi₂Se₃ by over half.", "The remaining notes are on the crystal's structure and ground state.", "The gap in r²SCAN+rVV10 is typically 20 to 30% too narrow, by our tests."], "structure": {"cell": {"a": 6.406, "c": 21.78}, "sites": [["Rb", "3a", 0, 0, 0], ["Rb", "6c", 0, 0, 0.4198], ["Au", "9d", 0.5, 0, 0.5], ["Sb", "6c", 0, 0, 0.255]], "relaxed_in": "r²SCAN+rVV10", "starting_structure": "a measured one from the Crystallography Open Database"}, "values": {"sites": {"Sb": {"isomer_shift_mm_per_s": 0.82, "quadrupole_coupling_mm_per_s": -0.52, "Vzz_1e21_V_per_m2": 1.19, "asymmetry": 0, "Vzz_axis": "along c"}}}, "ground_state": {"method": "r²SCAN+rVV10", "program": "dft", "energy_above_hull_meV_per_atom": 0, "magnetic_order": "none"}, "notes_on_the_results": {"notes": ["By Löwdin's projections, Sb's valence shell holds 1.73 s and 4.21 p electrons, of which the p orbital along the axis of Vzz holds 1.37 electrons, and the two across it 1.42 each on average. These counts move charge from anions to cations, so they compare only between sites with like neighbours, and to about 0.03 electron. In our tests an imbalance of under 0.2 electron followed the gradient poorly. In a few test crystals an s electron was worth about −19 mm/s of shift, and a p electron +1."]}, "run_times": {"this_property": ["r²SCAN+rVV10 single point with electric field gradients (8 atoms, 196 k-points): 16 s on 4 vCPUs (AMD EPYC).", "r²SCAN+rVV10 single point (8 atoms, 196 k-points): 17 s on 4 vCPUs (AMD EPYC).", "Together these used 2.2 vCPU-minutes."]}}